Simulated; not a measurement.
{"formula": "Co2ScSnO6", "space_group": "R3", "property": "infrared spectrum", "method": {"name": "r²SCAN+U (U = 2.3 eV on Co), from the harmonic vibrations at Γ and the Born charges, with those charges from Berry phases, and with the electronic permittivity in HSE06", "program": "dft", "known_error": "In our tests of r²SCAN on 200 measured infrared and Raman lines of 41 crystals, half of the frequencies were within 1.6% and nine in ten within 7%, soft ones worst, but no intensity was compared with a measurement; none of those tests was on a magnet."}, "notes": ["In our tests HSE06's electronic permittivity was 5% below the measured one in MnO, and 7 to 25% below PBEsol+U's in four oxides.", "By symmetry, the optical modes are 9A + 9E, seen in both Raman and infrared spectra.", "Only a few kinds of bond are examined in naming a mode's motion, so it may also stretch others.", "The lines are at their harmonic, transverse frequencies. Stability away from Γ wasn't calculated. Intensities are areas, averaged over directions and for a mole of the formula as it's written. A relative one has the largest as 100. Brackets give the direction of the field that is absorbed. Only the main shares of the kinetic energy are given.", "The values leave out spin–orbit coupling.", "The remaining notes are on the crystal's structure and ground state.", "In our tests on oxides, the gap in r²SCAN with a U missed measured ones by 0.5 eV on average, and was about as often too wide as too narrow.", "r²SCAN+U can choose the wrong magnetic order, or give one to a crystal that really has none."], "structure": {"cell": {"a": 5.152, "c": 13.982}, "sites": [["Co", "3a", 0, 0, 0], ["Co", "3a", 0, 0, 0.4823], ["Sc", "3a", 0, 0, 0.2022], ["Sn", "3a", 0, 0, 0.691], ["O", "9b", -0.0005, 0.2922, 0.0882], ["O", "9b", 0.0069, 0.6392, 0.262]], "relaxed_in": "r²SCAN+U (U = 2.3 eV on Co)", "starting_structure": "a calculated one from the Alexandria database"}, "values": {"infrared_active_lines": 18, "strongest_line_cm-1": 492, "its_intensity_km_per_mol": 2572, "total_intensity_km_per_mol": 7534, "highest_polar_longitudinal_frequency_cm-1": 702, "lines": [{"frequency_cm-1": 165, "symmetry": "A (∥ c)", "relative_intensity": 5, "raman_active": true, "kinetic_energy": "Co 63%, O 16%"}, {"frequency_cm-1": 212, "symmetry": "E (⊥ c)", "relative_intensity": 0, "raman_active": true, "kinetic_energy": "Co 62%, Sn 30%"}, {"frequency_cm-1": 223, "symmetry": "A (∥ c)", "relative_intensity": 2, "raman_active": true, "kinetic_energy": "Co 45%, Sn 44%"}, {"frequency_cm-1": 256, "symmetry": "E (⊥ c)", "relative_intensity": 14, "raman_active": true, "kinetic_energy": "Sc 47%, Co 22%, O 19%"}, {"frequency_cm-1": 279, "symmetry": "E (⊥ c)", "relative_intensity": 16, "raman_active": true, "kinetic_energy": "O 63%, Sc 19%"}, {"frequency_cm-1": 294, "symmetry": "A (∥ c)", "relative_intensity": 27, "raman_active": true, "kinetic_energy": "Sc 63%, O 27%"}, {"frequency_cm-1": 339, "symmetry": "E (⊥ c)", "relative_intensity": 12, "raman_active": true, "kinetic_energy": "O 44%, Co 28%"}, {"frequency_cm-1": 369, "symmetry": "E (⊥ c)", "relative_intensity": 11, "raman_active": true, "kinetic_energy": "O 81%, Co 19%"}, {"frequency_cm-1": 404, "symmetry": "A (∥ c)", "relative_intensity": 3, "raman_active": true, "kinetic_energy": "O 68%, Co 29%"}, {"frequency_cm-1": 416, "symmetry": "A (∥ c)", "relative_intensity": 2, "raman_active": true, "kinetic_energy": "O 86%"}, {"frequency_cm-1": 447, "symmetry": "E (⊥ c)", "relative_intensity": 4, "raman_active": true, "kinetic_energy": "O 94%", "motion": "stretches Sn–O and Co–O"}, {"frequency_cm-1": 492, "symmetry": "E (⊥ c)", "relative_intensity": 100, "raman_active": true, "kinetic_energy": "O 80%, Co 18%", "motion": "stretches Co–O"}, {"frequency_cm-1": 506, "symmetry": "A (∥ c)", "relative_intensity": 28, "raman_active": true, "kinetic_energy": "O 80%, Co 19%", "motion": "stretches Co–O"}, {"frequency_cm-1": 537, "symmetry": "E (⊥ c)", "relative_intensity": 31, "raman_active": true, "kinetic_energy": "O 93%"}, {"frequency_cm-1": 538, "symmetry": "A (∥ c)", "relative_intensity": 26, "raman_active": true, "kinetic_energy": "O 93%", "motion": "stretches Sn–O"}, {"frequency_cm-1": 574, "symmetry": "A (∥ c)", "relative_intensity": 2, "raman_active": true, "kinetic_energy": "O 98%", "motion": "stretches Co–O"}, {"frequency_cm-1": 626, "symmetry": "E (⊥ c)", "relative_intensity": 10, "raman_active": true, "kinetic_energy": "O 96%", "motion": "stretches Sn–O"}, {"frequency_cm-1": 675, "symmetry": "A (∥ c)", "relative_intensity": 0, "raman_active": true, "kinetic_energy": "O 100%", "motion": "stretches Sn–O"}]}, "ground_state": {"method": "r²SCAN+U", "program": "dft", "energy_above_hull_meV_per_atom": 65, "magnetic_order": "ferromagnetic"}, "notes_on_the_results": {"notes": ["The Born charges, as means over directions and each element's atoms, are 2.34 for Co, 4.06 for Sc, 4.18 for Sn and −2.15 for O. A line's dipole needn't follow from the mean Born charges, since their principal values run from −3.00 to −1.35 for O."]}, "run_times": {"this_property": ["r²SCAN+U finite-difference Γ-point phonons with their ground state (10 atoms, 162 k-points, spin-polarised): 15 min on 16 vCPUs (Intel Xeon).", "r²SCAN+U single point with Berry-phase polarisation (10 atoms, 6×6×6 k-mesh, spin-polarised): 33 s on 4 vCPUs (Intel Xeon).", "r²SCAN+U single point with Berry-phase polarisation, 20 runs (10 atoms, 6×6×6 k-mesh, spin-polarised): 11 to 41 s each on 16 vCPUs, summing to 9.1 min.", "HSE06 single point (10 atoms, 50 k-points, spin-polarised): 65 s on 16 vCPUs (Intel Xeon).", "HSE06 DFPT permittivity and Born charges with their ground state (10 atoms, 50 k-points, further k-points of its own for the field's response, spin-polarised): 4.1 min on 16 vCPUs (Intel Xeon).", "Together these used 7.8 vCPU-hours."]}}